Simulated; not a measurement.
{"formula": "V2FeGe", "space_group": "Ama2", "property": "surface energy and work function", "of": {"face": "(1 0 0)", "terminations": ["VFeGe, with V at 1.16 Å beneath it as cut", "V, with VFeGe at 1.16 Å beneath it as cut"]}, "method": {"name": "r²SCAN on a slab", "program": "dft", "known_error": "In our r²SCAN tests on four faces of Fe and Ni, work functions were 0.25 to 1.0 eV too low, and Fe's mean surface energy matched measurement; other magnets' are untested."}, "notes": ["The slab was started in the crystal's magnetic order, and no other was tried at the face.", "The surface stress is rough: in our test on one face of a metal, it went from 0.8 to 1.9 N/m with the mesh and the thickness.", "The moments are sizes, for each element's outermost atoms, however deep those lie. Each is within a sphere whose radius is about 0.4 of its atom's shortest bond, so a change in that bond at the face changes the value by that alone.", "The cut breaks 18.2 V–Fe (2.83 to 2.93 Å), 18.2 V–Ge (2.61 to 2.62 Å), 18.2 V–V (2.32 to 2.90 Å), 9.1 Fe–Ge (2.59 Å) and 4.6 Fe–Fe (2.87 Å) bonds per nm², for the two new faces together.", "The slab's two sides differ, so its energy and stress are their means, and any pair of numbers is in the order of the terminations.", "The slab is bare and stoichiometric. A learned potential (PET-OMat) chose its cut and starting positions, from which r²SCAN relaxed it, with its middle held. A reconstruction may have been missed, and no other thickness was tried.", "The remaining notes are on the crystal's structure and ground state.", "r²SCAN puts the magnetic metals Cr, Fe and Co too low in energy beside many of their compounds, so one that has been made can seem unstable, most of all where that element is among its competing phases.", "r²SCAN can give a metal moments that are too large, or that the real one lacks, and can choose the wrong order."], "structure": {"cell": {"a": 4.634, "b": 6.624, "c": 6.631}, "sites": [["V", "4a", 0, 0, 0], ["V", "4b", 0.25, 0.1194, 0.3711], ["Fe", "4b", 0.25, 0.3725, 0.1153], ["Ge", "4b", 0.25, 0.2452, 0.7449]], "relaxed_in": "r²SCAN", "starting_structure": "a calculated one from the Materials Project", "slab": {"atoms": 48, "thickness_A": 13.9, "surface_cell": {"a": 6.63, "b": 6.62, "gamma": 90.0}}}, "values": {"mean_surface_energy_J_per_m2": 2.19, "work_function_eV": [4.35, 3.38], "mean_tensile_surface_stress_averaged_over_directions_N_per_m": 1.3, "outer_atoms_move_out_from_slab_middle_A": [{"V": -0.1, "Fe": -0.28, "Ge": 0.07}, {"V": 0.01}], "moment_within_spheres_of_topmost_atoms_μB": [{"Fe": 2.18}, {"Fe": 2.29}], "their_moment_within_spheres_in_the_crystal_μB": [{"Fe": 2.11}, {"Fe": 2.11}]}, "ground_state": {"method": "r²SCAN", "program": "dft", "energy_above_hull_meV_per_atom": 70, "magnetic_order": "antiferromagnetic"}, "notes_on_the_results": {"notes": ["Another cut of this face gives 2.2 J/m²."]}, "run_times": {"this_property": ["The learned potential PET-OMat, first guess at the structure, which DFT may not use (16 atoms): 10 s on 4 vCPUs (AMD EPYC).", "The learned potential PET-OMat, screening and relaxations of candidate slabs, 3 runs (at most 96 atoms): from 46 s (1 face) to 3.1 min (15 faces) on 16 vCPUs (Intel Xeon), summing to 4.9 min.", "r²SCAN relaxation in a fixed cell, 6 runs (spin-polarised, cell with vacuum): from 3.6 min (32 atoms, 48 k-points, 5 steps) to 16 min (48 atoms, 36 k-points, 6 steps) on 16 vCPUs (Intel Xeon), summing to 53 min.", "r²SCAN single point, 10 runs (spin-polarised): from 53 s (32 atoms, 108 k-points, cell with vacuum) to 22 min (96 atoms, 36 k-points, cell with vacuum) on 16 vCPUs, summing to 58 min.", "Together these used 31 vCPU-hours.", "These runs were for 6 cuts of its faces together."]}}